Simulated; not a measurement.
{"formula": "Ca2MnVO6", "space_group": "P2_1/m", "property": "effective masses", "method": {"name": "r²SCAN+U without spin–orbit coupling or phonons, as the bare bands' conductivity masses, averaged over each edge's carriers at 300 K", "program": "The DFT code and BoltzTraP2 26.3.1"}, "notes": ["A carrier's mass is the harmonic mean over directions.", "The distance to the next band is the least at one k-point, among the states within 0.1 eV of the edge.", "The moments are held in their order, which a real crystal may have lost at 300 K. Another order, even of nearly the same energy, can halve or double a heavy mass.", "Values are capped at 50 mₑ. A heavier mass is only rough, and the interpolation's noise can make it far too light.", "These masses can depend strongly on the U, and with the same U two codes differed by a quarter in one of our tests. Real carriers in such a crystal may hop as small polarons, which are left out.", "The remaining notes are on the crystal's structure and ground state.", "In our tests on oxides, the gap in r²SCAN with a U missed measured ones by 0.5 eV on average, and was about as often too wide as too narrow.", "r²SCAN+U can choose the wrong magnetic order, or give one to a crystal that really has none."], "caution": "Some of these results are doubtful; see the notes after them.", "values": {"electron_mass_mₑ": 1.8, "electron_masses_by_direction_mₑ": {"along b": 1.0, "along [101]": 1.5, "at 2° from [10−1]": "over 50"}, "electron_density_of_states_mass_mₑ": 3.7, "effective_density_of_conduction_states_at_300_K_per_cm3": 1.8e+20, "distance_to_the_next_conduction_band_of_its_spin_eV": 0.04, "hole_mass_mₑ": 4.4, "hole_masses_by_direction_mₑ": {"at 18° from a": 2.7, "along b": 4.8, "at 18° from the normal to the ab plane": 9.2}, "hole_density_of_states_mass_mₑ": 9.5, "effective_density_of_valence_states_at_300_K_per_cm3": 7.4e+20, "distance_to_the_next_valence_band_of_its_spin_eV": 0.0}, "structure": {"cell": {"a": 5.352, "b": 7.405, "c": 5.499, "beta": 93.03}, "sites": [["Ca", "2e", 0.0052, 0.25, 0.4448], ["Ca", "2e", 0.4903, 0.25, 0.9519], ["Mn", "2a", 0, 0, 0], ["V", "2d", 0.5, 0, 0.5], ["O", "2e", 0.5794, 0.25, 0.5197], ["O", "2e", 0.9226, 0.25, 0.0143], ["O", "4f", 0.2293, 0.0395, 0.6846], ["O", "4f", 0.2985, 0.041, 0.2118]], "relaxed_in": "r²SCAN+U (U = 1.7 eV on Mn and 1 eV on V)", "starting_structure": "a guess, made by putting other elements into a known structure and scaling its cell"}, "ground_state": {"method": "r²SCAN+U", "program": "dft", "energy_above_hull_meV_per_atom": 65, "magnetic_order": "antiferromagnetic"}, "notes_on_the_results": {"notes": ["Electrons: 1.01 mₑ along b, 1.48 along [101] and 86 at 2° from [10−1], with a harmonic mean of 1.79. Their density-of-states mass, with all bands and valleys, is 3.73 mₑ. At the edge's own wavevector, the next band of its spin lies 0.28 eV higher. Among the states within 0.1 eV of the edge, that vertical distance falls to about 0.04 eV.", "Two bands of one spin meet at the valence top.", "The gap of these bands, 0.90 eV, is well under HSE06's, 1.94, but HSE06 can overstate the gaps of such compounds, so either may be the nearer.", "The magnetic cell is twice as large as the crystal's primitive cell. That folds the bands, so the next band can be the same one, brought from another wavevector."], "on_the_method": {"known_error": "We have no test on magnets or on bands as narrow as its holes', whose masses depend strongly on the functional and the U, and whose real carriers often hop as small polarons."}}, "run_times": {"this_property": ["r²SCAN+U single point with band energies, 7 runs (40 atoms, 96 k-points, spin-polarised): from 49 s (bands at 1 k-point) to 3.1 min (bands at 284 k-points) on 16 vCPUs (AMD EPYC), summing to 15 min.", "BoltzTraP2, band interpolation and Boltzmann transport (40 atoms, 14 bands, 663 irreducible k-points): 19 s on 4 vCPUs (Intel Xeon).", "Together these used 4.1 vCPU-hours."]}}